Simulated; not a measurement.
{"reaction": "[La(tBu)3]2 → 2 La(tBu)3", "what": "Splitting the dimer of tris(tert-butyl)lanthanum, in the gas", "ligands": {"tBu": "tert-butyl"}, "about": "Each species is calculated as one uncharged molecule in vacuum, in its lowest form found, whatever its form in a real solid, liquid or vapour. Molecules are chosen to fill series, and some have never been made.", "series": ["Splitting the dimer of M(tBu)3, in the gas", "Splitting the dimer of LaZ3, in the gas"], "method": {"program": "The DFT code, in Gaussian basis sets, with all electrons and scalar relativity (X2C).", "structures": "Shapes, conformers and spins were searched with the learned potential OrbMol-v2. The lowest few of each spin were then relaxed in PBE0-D3(BJ), which also gave the harmonic vibrations. That used x2c-TZVPPall on C and H, and the energies' basis on other atoms.", "energies": "Single points on those structures, each with a search for lower electronic states, in x2c-TZVPPall (quadruple zeta from K on) with added diffuse functions, and with no counterpoise correction. Open shells are unrestricted, and so is a singlet where that lowers it. Each species has the spin that is lowest in ωB97M-V, which is the main method. ωB97M(2) is a double hybrid.", "thermal_terms": "An ideal gas at 1 bar, of rigid rotors with PBE0-D3(BJ)'s unscaled harmonic vibrations. The entropy of modes under about 100 cm⁻¹ is damped by Grimme's formula. Only one conformer counts, so entropies and free energies of floppy molecules are rough. All the methods share these terms, and the spin–orbit shift.", "charges_and_bond_orders": "Intrinsic charges and spin populations come from the DFT code's own form of intrinsic atomic orbitals, and bond orders are Wiberg–Mayer indices in similar orbitals.", "spin_orbit_coupling": "Its shift is that of self-consistent two-component PBE0, in a triple-zeta basis with spin–orbit core potentials on heavy atoms. A light degenerate radical has its first-order lowering instead, and a free F, Cl or Br atom has its hydride's shift plus that lowering (an atom's from the DFT code's built-in PBE atom)."}, "check_against_measurements": "This reaction counts as unchecked, as the check had too few cases like it. On 20 measured enthalpies of splitting dimers (halides of Li, Na, K, Al, Ga, In, Sn and Fe, and Al2Me6), ωB97M-V is off by a mean of 5 kJ/mol (3.1%), and passes the marks that were set beforehand.", "check_of_the_search": "Of 139 random reactions that were searched again, with 2.5 times the effort and other random starts, 0 of 263 species and 2 of 32 saddles came out over 4 kJ/mol lower. The largest fall in a barrier was 41 kJ/mol (13%). The reaction enthalpies moved by a mean of 0.1 kJ/mol (0.04%). That leaves out 1 whose repeat hadn't ended.", "products_less_reactants": {"enthalpy_at_298_K_kJ_per_mol": {"ωB97M-V": 189.8, "PBE0-D3(BJ)": 164.3, "r²SCAN-D4": 155.2, "ωB97M(2)": 195.7}, "agreement": "The 4 values agree on its sign. They span 41 kJ/mol, or 21% of ωB97M-V's.", "its_parts_kJ_per_mol": {"ωB97M-V electronic energy": 205.8, "spin–orbit shift": -0.3, "PBE0-D3(BJ) zero-point energy": -20.4, "heating to 298 K": 4.7}, "PBE0-D3(BJ)_entropy_at_298_K_J_per_mol_K": 259, "ωB97M-V_Gibbs_energy_at_1_bar_kJ_per_mol": {"298 K": 113, "500 K": 61, "700 K": 11}, "D3(BJ)_dispersion's_part_of_PBE0's_value_kJ_per_mol": 77.1}, "ceilings_on_the_rate": {"method": "A rough ceiling, as no path was searched: the equilibrium constant, times the rate at which the two products would rejoin if every collision of hard spheres 5 Å across did so, and at most kT/h. A barrier to rejoining, a change of spin or the need to line up makes the real rate lower, perhaps by powers of ten. It's the forward rate alone, in the high-pressure limit, so a small molecule at a reactor's pressure can be far slower, and a surface far faster. The rates aren't checked against measurements, and an error of 10 kJ/mol changes one 8-fold at 300 °C. The methods share their entropies, whose error can be tenfold too, and isn't in the spread.", "200 °C": {"log10_of_the_rate_per_s": {"ωB97M-V": 1.7, "PBE0-D3(BJ)": 4.5, "r²SCAN-D4": 5.5, "ωB97M(2)": 1.0}, "spread_across_methods_in_powers_of_ten": 4.5, "in_ωB97M-V": {"set_by": "the products' parting", "ΔH_kJ_per_mol": 188, "log10_of_the_prefactor_of_exp(−ΔH/RT)_per_s": 22.5}}, "300 °C": {"log10_of_the_rate_per_s": {"ωB97M-V": 5.3, "PBE0-D3(BJ)": 7.6, "r²SCAN-D4": 8.4, "ωB97M(2)": 4.7}, "spread_across_methods_in_powers_of_ten": 3.7, "in_ωB97M-V": {"set_by": "the products' parting", "ΔH_kJ_per_mol": 187, "log10_of_the_prefactor_of_exp(−ΔH/RT)_per_s": 22.3}}, "400 °C": {"log10_of_the_rate_per_s": {"ωB97M-V": 7.8, "PBE0-D3(BJ)": 9.7, "r²SCAN-D4": 10.4, "ωB97M(2)": 7.3}, "spread_across_methods_in_powers_of_ten": 3.1, "in_ωB97M-V": {"set_by": "the products' parting", "ΔH_kJ_per_mol": 186, "log10_of_the_prefactor_of_exp(−ΔH/RT)_per_s": 22.2}}}, "species": [{"species": "[La(tBu)3]2", "name": "tris(tert-butyl)lanthanum dimer", "formula": "C24H54La2", "spin": "singlet", "starts_relaxed": {"by the learned potential": 88, "by DFT, until clearly higher": 3}, "in_PBE0-D3(BJ)": {"bonds_to_the_centre": [{"ligand": "tBu", "count": 2, "distances_Å": {"La–C": 2.483}, "bond_order": 0.72, "relaxed_force_constant_N_per_m": 122, "ligand's_intrinsic_charge_e": -0.32}, {"ligand": "tBu", "count": 2, "distances_Å": {"La–C": 2.496}, "bond_order": 0.72, "relaxed_force_constant_N_per_m": 112, "ligand's_intrinsic_charge_e": -0.33}, {"ligand": "tBu", "count": 2, "binds": "bridging", "distances_Å": {"La–C": [2.691, 2.821]}, "sum_of_those_bonds'_orders": 0.73, "ligand's_intrinsic_charge_e": -0.22}], "angles_degrees": {"C–La–C": [90, 110, 111, 113, 121]}, "distance_between_the_centres_Å": 3.64, "bond_order_between_the_centres": 0.13, "centre's_charge_e": {"intrinsic": 0.87, "Bader": 1.79}, "dipole_moment_D": 1.09, "highest_filled_level_eV": -4.99, "orbital_gap_eV": 4.54, "zero_point_energy_kJ_per_mol": 1877.7, "entropy_at_298_K_J_per_mol_K": 978, "strongest_harmonic_infrared_bands_[cm⁻¹,km/mol]": [[2857, 165], [2944, 903], [2948, 246], [2978, 1030], [3008, 178]], "atoms_Å": "La 0.000 0.000 0.000; C 2.375 -2.619 1.014; C 1.365 -1.555 1.373; C 1.974 -0.492 2.269; C 0.147 -2.143 2.061; H 3.238 -2.199 0.488; H 2.770 -3.143 1.901; H 1.945 -3.389 0.365; H 1.324 0.393 2.394; H 2.144 -0.851 3.297; H 2.934 -0.133 1.890; H -0.281 -2.982 1.504; H -0.662 -1.403 2.214; H 0.366 -2.510 3.076; C -0.370 2.612 1.207; C -1.347 1.489 1.482; C -1.579 1.311 2.967; C -2.647 1.749 0.751; H 0.024 2.607 0.165; H -0.814 3.614 1.296; H 0.498 2.584 1.874; H -0.649 1.115 3.510; H -2.036 2.200 3.433; H -2.252 0.473 3.169; H -3.408 1.007 1.006; H -3.071 2.742 0.978; H -2.534 1.726 -0.343; C 1.637 2.444 -2.720; C 1.559 1.052 -2.102; C 2.124 0.017 -3.070; C 2.474 1.053 -0.886; H 0.964 2.639 -3.574; H 2.640 2.652 -3.123; H 1.404 3.219 -1.987; H 2.222 -0.964 -2.594; H 1.543 -0.156 -3.994; H 3.123 0.305 -3.434; H 2.531 0.071 -0.386; H 2.198 1.809 -0.140; H 3.515 1.274 -1.158; La -0.727 0.745 -3.488; C -2.212 -1.633 -3.090; C -1.504 -1.356 -1.772; C -2.557 -1.441 -0.673; C -0.468 -2.462 -1.595; H -1.528 -1.641 -3.957; H -3.029 -0.929 -3.297; H -2.673 -2.630 -3.105; H -2.222 -1.181 0.347; H -2.949 -2.464 -0.568; H -3.400 -0.777 -0.876; H 0.184 -2.382 -0.706; H 0.207 -2.519 -2.454; H -0.945 -3.449 -1.487; C 0.437 -1.380 -6.254; C -0.274 -0.141 -5.763; C 0.437 1.126 -6.203; C -1.711 -0.095 -6.249; H -0.057 -2.294 -5.909; H 0.475 -1.438 -7.355; H 1.473 -1.423 -5.904; H 1.505 1.110 -5.962; H 0.010 2.040 -5.747; H 0.354 1.308 -7.286; H -2.232 -1.042 -6.086; H -2.309 0.693 -5.758; H -1.788 0.136 -7.324; C -3.296 2.065 -3.230; C -2.065 2.846 -3.637; C -2.317 3.667 -4.882; C -1.606 3.717 -2.487; H -3.083 1.262 -2.489; H -3.789 1.587 -4.084; H -4.056 2.675 -2.719; H -3.096 4.434 -4.733; H -1.415 4.197 -5.202; H -2.643 3.050 -5.726; H -1.257 3.134 -1.621; H -2.410 4.363 -2.095; H -0.780 4.370 -2.781"}}, {"species": "La(tBu)3", "name": "tris(tert-butyl)lanthanum", "formula": "C12H27La", "spin": "singlet", "starts_relaxed": {"by the learned potential": 32, "by DFT, until clearly higher": 2}, "in_PBE0-D3(BJ)": {"bonds_to_the_centre": [{"ligand": "tBu", "count": 3, "distances_Å": {"La–C": 2.463}, "bond_order": 0.72, "relaxed_force_constant_N_per_m": 126, "ligand's_intrinsic_charge_e": -0.32}], "angles_degrees": {"C–La–C": [118, 119]}, "centre's_charge_e": {"intrinsic": 0.97, "Bader": 1.76}, "dipole_moment_D": 1.14, "highest_filled_level_eV": -5.04, "orbital_gap_eV": 3.97, "zero_point_energy_kJ_per_mol": 928.6, "entropy_at_298_K_J_per_mol_K": 618, "strongest_harmonic_infrared_bands_[cm⁻¹,km/mol]": [[2768, 389], [2945, 744], [2975, 621], [3043, 85], [3086, 157]], "atoms_Å": "La 0.000 0.000 0.000; C 2.777 -0.268 2.280; C 2.033 -0.849 1.102; C 2.917 -1.018 -0.116; C 1.331 -2.141 1.434; H 2.121 -0.124 3.145; H 3.211 0.707 2.039; H 3.613 -0.904 2.618; H 3.451 -0.095 -0.365; H 2.350 -1.308 -1.017; H 3.679 -1.805 0.007; H 0.508 -2.397 0.717; H 0.875 -2.119 2.427; H 1.971 -3.035 1.383; C -2.187 2.661 1.058; C -1.610 1.294 1.342; C -0.918 1.225 2.687; C -2.629 0.192 1.209; H -2.660 2.707 0.073; H -2.953 2.966 1.792; H -1.414 3.435 1.082; H -1.615 1.293 3.538; H -0.375 0.276 2.837; H -0.185 2.029 2.811; H -3.301 0.350 0.361; H -2.172 -0.821 1.062; H -3.254 0.038 2.102; C 1.218 0.675 -3.324; C 0.041 0.341 -2.439; C -0.474 -1.059 -2.658; C -1.082 1.350 -2.562; H 1.625 1.665 -3.091; H 0.961 0.690 -4.396; H 2.034 -0.044 -3.205; H -1.085 -1.447 -1.802; H -1.168 -1.162 -3.506; H 0.336 -1.778 -2.806; H -0.726 2.376 -2.424; H -1.590 1.316 -3.540; H -1.882 1.191 -1.819"}}], "notes_on_the_results": {"remarks": ["The dimer is bridged by 2 tBu."]}, "run_times": ["search over shapes, conformers and spins, with the learned potential OrbMol-v2, 2 runs (40 to 80 atoms): 319 to 2,766 s each on 4 vCPUs (AMD EPYC).", "PBE0-D3(BJ) relaxations and vibrations, in the DFT code (80 atoms): 175 s on one H200.", "single points in four functionals, with PBE0's charges and bond orders, in the DFT code (80 atoms): 83 s on one H200.", "PBE0-D3(BJ) relaxations and vibrations, in the DFT code (40 atoms): 748 s on 16 vCPUs (Intel Xeon).", "single points in four functionals, with PBE0's charges and bond orders, in the DFT code (40 atoms): 542 s on 16 vCPUs (AMD EPYC).", "PBE0 single points without and with spin–orbit coupling, in the DFT code (80 atoms): 116 s on 32 vCPUs (AMD EPYC).", "PBE0 single points without and with spin–orbit coupling, in the DFT code (40 atoms): 53 s on 16 vCPUs (AMD EPYC)."]}